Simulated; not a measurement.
{"molecule": "WCl5(NH2)", "what": "The cross section and rate for the ionisation of amidopentachlorotungsten by electrons, with its polarisability, in the gas", "formula": "H2Cl5NW", "ligands": {"NH2": "amido"}, "about": "Each species is calculated as one molecule in vacuum, in its lowest form found. Molecules are chosen to fill series, and some have never been made.", "series": ["The ions of WCl5X, in the gas", "The ions of WClₙ(NH2), in the gas"], "method": {"structure": "The lowest form found of the neutral, a singlet, from starts that the learned potential OrbMol-v2 proposed. It was relaxed in ωB97X-D3(BJ), in PySCF.", "cross_section": "The binary-encounter-Bethe (BEB) model of Kim and Rudd (Phys. Rev. A 50, 3954), a formula with no fitted constant, on the binding and kinetic energies of Hartree–Fock orbitals from PySCF 2.15.1. Those are in def2-TZVP. The level with the largest share (71%) of the orbital that ωB97X-D3(BJ)'s ion lacks is moved to ωB97M-V's vertical ionisation energy, as is any that lies above that, and the others keep Hartree–Fock's energies, which are often too deep. The rates depend strongly on those levels, so they're rougher than the peak. It's the total over all the ions that a collision gives, but leaves out excitation followed by autoionisation. Orbitals of like energies are listed together. Atoms beyond Ne have that basis uncontracted, and SBKJC core potentials, after Huo and Kim (Chem. Phys. Lett. 319, 576). Ionisation from those cores is left out.", "on_G₀W₀'s_levels": "The same sum, on ωB97X-D3(BJ)'s orbitals in that basis, with their binding energies from PySCF's G₀W₀ (density-fitted, by analytic continuation), and with no level moved. Each estimates a band of the photoelectron spectrum, without spin–orbit coupling, though beyond about 20 eV a real band often breaks up into satellites. Levels that DFT puts deeper than 40 eV only keep DFT's energies, and are marked so. A level's make-up is Löwdin's, in the free atoms' orbitals.", "dipole_and_polarisability": "ωB97M-V without its VV10 term, in PySCF, with all electrons in x2c-TZVPPall and diffuse functions. The polarisability is the electronic part alone, from the dipole in small static fields."}, "checks_against_measurements": ["On 1 measured peak cross section of a transition metal's compound, BEB on Hartree–Fock's levels is off by 0.30 Å² (2.0%), but that is too few to judge. BEB on G₀W₀'s levels is off by 9.7%.", "The rates, and the cross sections away from the peak, aren't checked.", "On 23 measured first photoelectron bands of transition metals' compounds (mostly closed shells), G₀W₀ is off by a mean of 0.25 eV (2.6%) and at most 0.7 eV, which passes the limit of 5% that was set beforehand. Their deeper levels aren't checked.", "On 16 measured polarisabilities (of hydrides, halides, three metallocenes and OsO4), ωB97M-V is off by a mean of 0.31 Å³ (3.6%), which passes the limit of 6% that was set beforehand, as do its trends. It had no case like this one, so this counts as unchecked."], "vertical_ionisation_energy_eV": {"ωB97M-V": 10.49, "PBE0-D3(BJ)": 10.06, "r²SCAN-D4": 9.78, "B2GP-PLYP-D3(BJ)": 10.34, "CCSD(T)": 10.39}, "Hartree–Fock_orbitals_[binding_eV,kinetic_eV,electrons]": [[11.5, 30.3, 2, "moved to the ionisation energy"], [12.0, 26.1, 2], [12.3, 24.8, 2], [12.3, 31.5, 2], [12.7, 25.7, 6], [13.2, 25.9, 2], [14.3, 27.8, 2], [14.7, 24.4, 6], [15.6, 21.8, 2], [15.7, 25.6, 2], [16.5, 27.2, 2], [17.0, 26.8, 2], [18.7, 40.0, 2], [20.2, 34.8, 2], [29.7, 16.2, 6], [30.0, 15.7, 2], [30.7, 17.5, 2], [32.6, 48.2, 2], [59.6, 50.6, 6], [100.4, 37.2, 2], [425.3, 601.9, 2]], "BEB_cross_section_Å²": {"12 eV": 0.185, "15 eV": 2.11, "20 eV": 7.1, "30 eV": 14.1, "50 eV": 19.9, "70 eV": 21.1, "100 eV": 20.5, "200 eV": 16.2, "500 eV": 9.41, "1000 eV": 5.69}, "its_peak": {"eV": 74, "Å²": 21.1}, "BEB_rate_coefficient_for_Maxwellian_electrons_m³_per_s": {"kT = 2 eV": {"value": 3e-16, "with_the_methods'_highest_and_lowest_ionisation_energies": [3e-16, 3.5e-16]}, "kT = 3 eV": {"value": 3.1e-15, "with_the_methods'_highest_and_lowest_ionisation_energies": [3.1e-15, 3.4e-15]}, "kT = 5 eV": {"value": 2.4e-14, "with_the_methods'_highest_and_lowest_ionisation_energies": [2.4e-14, 2.5e-14]}, "kT = 10 eV": {"value": 1.4e-13, "with_the_methods'_highest_and_lowest_ionisation_energies": [1.4e-13, 1.4e-13]}}, "on_G₀W₀'s_levels": {"G₀W₀_levels_[binding_eV,kinetic_eV,electrons,make-up]": [[10.5, 30.2, 2, "86% Cl 3p"], [11.0, 26.4, 2, "100% Cl 3p"], [11.2, 32.5, 2, "64% Cl 3p, 32% N 2p"], [11.3, 25.1, 2, "99% Cl 3p"], [11.6, 26.1, 6, "96% Cl 3p"], [12.0, 26.7, 2, "93% Cl 3p"], [13.2, 27.1, 4, "85% Cl 3p"], [13.3, 24.4, 4, "82% Cl 3p"], [14.0, 25.0, 4, "56% Cl 3p, 34% W 5d"], [14.6, 27.8, 2, "65% Cl 3p, 22% W 5d"], [15.2, 27.1, 2, "68% Cl 3p"], [16.3, 40.2, 2, "53% N 2p, 20% W 5d"], [18.2, 35.0, 2, "61% N 2p, 26% H 1s"], [24.8, 16.1, 6, "90% Cl 3s"], [25.1, 16.2, 2, "97% Cl 3s"], [25.7, 19.1, 2, "72% Cl 3s"], [27.7, 47.4, 2, "56% N 2s, 24% H 1s"], [53.2, 50.4, 6, "98% W 5p", "DFT's"], [89.2, 37.5, 2, "97% W 5s", "DFT's"], [393.8, 601.4, 2, "100% N 1s", "DFT's"]], "BEB_cross_section_Å²": {"12 eV": 0.603, "15 eV": 3.87, "20 eV": 10.1, "30 eV": 18.1, "50 eV": 24.2, "70 eV": 25.1, "100 eV": 24.1, "200 eV": 18.7, "500 eV": 10.7, "1000 eV": 6.45}, "its_peak": {"eV": 69, "Å²": 25.1}, "BEB_rate_coefficient_for_Maxwellian_electrons_m³_per_s": {"kT = 2 eV": 5.3e-16, "kT = 3 eV": 5e-15, "kT = 5 eV": 3.4e-14, "kT = 10 eV": 1.8e-13}, "agreement": "Its first level, at 10.51 eV, is within 1% of ωB97M-V's vertical ionisation energy. Its peak is 19% above that on Hartree–Fock's levels, and its rate at kT = 3 eV is 60% above theirs."}, "in_ωB97M-V": {"dipole_moment_D": 3.53, "mean_polarisability_Å³": 20.4}, "atoms_in_ωB97X-D3(BJ)_Å": "W 0.000 0.000 0.000; Cl -1.573 -0.024 -1.685; Cl -1.601 -1.122 1.210; Cl -0.630 1.975 0.942; Cl 1.019 -1.967 -0.528; Cl 1.306 1.113 -1.530; N 1.318 0.024 1.417; H 1.392 0.761 2.103; H 2.008 -0.701 1.556", "run_times": ["ωB97X-D3(BJ) relaxations of a neutral species, with its vibrations, and its single points in four functionals and with spin–orbit coupling, and its ions at that structure, its Hartree–Fock orbitals and its dipole in small fields, in PySCF (9 atoms): 1,890 s on 8 vCPUs (AMD EPYC).", "ωB97X-D3(BJ) single points of a neutral and its cation, with the neutral's Hartree–Fock orbitals and G0W0 levels, in PySCF (9 atoms): 268 s on 8 vCPUs (Intel Xeon)."]}